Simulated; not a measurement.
{"formula": "Sr2LaTaN4", "space_group": "Pmn2_1", "property": "lattice thermal conductivity", "of": {"temperature_K": 300}, "method": {"name": "the phonons' Boltzmann equation with three-phonon, four-phonon and isotope scattering, and wave-like tunnelling between branches, on forces from r²SCAN", "program": "The DFT code, phono3py 4.13 and FourPhonon 1.3, with our own scripts for the force constants", "known_error": "In our test of r²SCAN near 300 K on 44 crystals that are bonded in three dimensions, it lay typically 13% above single crystals' measured values and 50% above polycrystals', and one in ten was off by a factor of 2."}, "notes": ["The crystal is taken as perfectly ordered, and any mixing of its elements on one kind of site, as in a solid solution, would usually lower the conductivity, and greatly if their masses differ widely.", "The conductivity is a mean over directions, for the perfect lattice as it is at 0 K, whether or not that survives to this temperature.", "The force constants were fitted to the forces in 86 randomly displaced supercells, with Born charges found by perturbation theory with r²SCAN.", "The strongest bonds set the cubic forces' share, which says little of a loosely held atom.", "The carriers' medians are weighted by the heat that each mode carries, and that of the free path needn't be the product of the other two. These medians follow whichever modes still carry the heat, so more scattering can raise them.", "Branches are counted from the lowest at each wavevector.", "The phonons' mesh has 441 wavevectors, and a listed mode's share of the heat is that of all its equivalent wavevectors together. The modes nearest Γ also stand for the longer waves that the mesh misses, so their shares, and those of the lowest frequencies, depend on the mesh.", "Tunnelling between branches is in the conductivity, and is left out of the shares of the heat and of the medians.", "Wavevectors q are in the reciprocal axes of the conventional cell.", "The values leave out spin–orbit coupling.", "The remaining notes are on the crystal's structure and ground state.", "The gap in r²SCAN is typically 20 to 30% too narrow, by our tests."], "caution": "Some of these results are doubtful; see the notes after them.", "structure": {"cell": {"a": 7.745, "b": 7.073, "c": 5.701}, "sites": [["Sr", "4b", 0.2449, 0.167, 0], ["La", "2a", 0, 0.3609, 0.4941], ["Ta", "2a", 0, 0.6735, 0.9721], ["N", "2a", 0, 0.405, 0.0621], ["N", "2a", 0, 0.6662, 0.6345], ["N", "4b", 0.2183, 0.8053, 0.0495]], "relaxed_in": "r²SCAN", "starting_structure": "a calculated one from the Alexandria database"}, "values": {"conductivity_W_per_m_K": 7.2, "conductivity_by_axis_W_per_m_K": {"a": 7.3, "b": 5.0, "c": 9.2}, "isotopically_pure_conductivity_W_per_m_K": 7.2, "conductivity_in_100_nm_grains_W_per_m_K": 4.6, "conductivity_by_axis_within_one_100_nm_grain_W_per_m_K": {"a": 4.7, "b": 3.0, "c": 6.1}, "frequency_below_which_heat_is_carried_in_100_nm_grains_cm-1": {"50%": 64, "90%": 142}, "percent_of_heat_by_the_lowest_three_branches_in_100_nm_grains": 49, "lattice_thermal_diffusivity_mm2_per_s": 4.1, "isochoric_heat_capacity_MJ_per_m3_K": 1.73, "heat_carriers": {"median_free_path_nm": 45, "median_speed_km_per_s": 2.4, "median_lifetime_ps": 18, "percent_of_heat_capacity_that_carries_half_the_heat": 1.9}, "frequency_below_which_heat_is_carried_cm-1": {"50%": 50, "90%": 125}, "percent_of_heat_by_frequency_cm-1": {"0 to 20": 13, "20 to 40": 25, "40 to 60": 23, "60 to 80": 13, "80 to 100": 10, "100 to 120": 6, "120 to 140": 4, "140 to 160": 3, "over 160": 4}, "percent_of_heat_by_branch": {"1": 18, "2": 27, "3": 18, "4": 8, "5": 4, "6": 3, "7 to 48": 22}, "modes_that_carry_the_most_heat": [{"branch": 2, "at": "q = (0, 1/7, 0)", "equivalent_wavevectors": 2, "frequency_cm-1": 18, "speed_km_per_s": 2.7, "lifetime_ps": 190, "percent_of_heat": 2.4}, {"branch": 2, "at": "q = (1/7, 1/7, 0)", "equivalent_wavevectors": 4, "frequency_cm-1": 25, "speed_km_per_s": 2.7, "lifetime_ps": 110, "percent_of_heat": 2.2}, {"branch": 3, "at": "q = (0, 1/7, 1/9)", "equivalent_wavevectors": 4, "frequency_cm-1": 45, "speed_km_per_s": 4.7, "lifetime_ps": 31, "percent_of_heat": 2.0}, {"branch": 2, "at": "q = (1/7, 0, 0)", "equivalent_wavevectors": 2, "frequency_cm-1": 17, "speed_km_per_s": 2.8, "lifetime_ps": 160, "percent_of_heat": 2.0}, {"branch": 3, "at": "q = (1/7, 1/7, 1/9)", "equivalent_wavevectors": 8, "frequency_cm-1": 51, "speed_km_per_s": 4.1, "lifetime_ps": 22, "percent_of_heat": 1.9}, {"branch": 3, "at": "q = (1/7, 0, 1/9)", "equivalent_wavevectors": 4, "frequency_cm-1": 41, "speed_km_per_s": 4.5, "lifetime_ps": 30, "percent_of_heat": 1.7}, {"branch": 3, "at": "q = (0, 1/7, 0)", "equivalent_wavevectors": 2, "frequency_cm-1": 32, "speed_km_per_s": 4.6, "lifetime_ps": 42, "percent_of_heat": 1.6}, {"branch": 2, "at": "q = (0, 0, 1/9)", "equivalent_wavevectors": 2, "frequency_cm-1": 17, "speed_km_per_s": 2.6, "lifetime_ps": 130, "percent_of_heat": 1.5}], "heat_capacity_weighted_anharmonic_linewidth_percent_of_frequency": 1.7, "cubic_forces_at_classical_thermal_displacements_percent_of_harmonic": 15, "four_phonon_percent_of_heat_carrying_phonons_scattering": 4, "tunnelling_percent_of_conductivity": 3}, "ground_state": {"method": "r²SCAN", "program": "dft", "energy_above_hull_meV_per_atom": 18, "magnetic_order": "none"}, "notes_on_the_results": {"notes": ["The conductivity would be 4% higher without four-phonon scattering, and 5% lower in the relaxation-time approximation.", "Our own correction for the longest sound waves, which phono3py's mesh samples poorly, gives 10% of the conductivity.", "The grains' walls are taken to scatter every phonon. The conductivity in grains includes 0.23 W/(m K) of tunnelling, which was calculated again with the walls' scattering added to the modes' widths. The values by axis within one grain include tunnelling.", "Tunnelling isn't calculated again for the mean values without four-phonon scattering and with one isotope of each element, but is held at 0.23 W/(m K).", "By the fitted force constants, the lowest optical mode at Γ is 54 cm⁻¹, moving the atoms mostly along a, with 35% of its kinetic energy on La, 27% on Sr, 25% on Ta and 12% on N; and the lowest mode of the waves that double the cell, at q = (0, 1/2, 0), is 14 cm⁻¹, moving the atoms mostly along a, with 32% of its kinetic energy on Ta, 32% on Sr, 26% on La and 10% on N. Under 40 cm⁻¹ the fit can be off by tens of cm⁻¹, and can hide a weak instability. A mode can be low because its atoms are heavy, so these shares needn't show which atom is held most loosely.", "In its harmonic spectrum, by frozen waves, a mode at Γ or on the zone's boundary is too soft, beside the calculation's noise, to be sure of its frequency or that it's real."]}, "run_times": {"this_property": ["Drawing of randomly displaced supercells: 2 s on 4 vCPUs (AMD EPYC).", "r²SCAN single point, 76 runs: from 7 s (64 atoms, 4 k-points) to 34 s (80 atoms, 6 k-points) on 16 vCPUs, summing to 17 min.", "r²SCAN single point, 14 runs: from 18 s to 25 s (both of those: 48 atoms, 4 k-points) on 4 vCPUs (AMD EPYC), summing to 4.8 min.", "r²SCAN DFPT permittivity and Born charges with their ground state (16 atoms, 48 k-points, further k-points of its own for the field's response): 22 s on 16 vCPUs (AMD EPYC).", "phono3py and FourPhonon, phonon Boltzmann transport with three-phonon scattering and randomly sampled four-phonon processes, after a fit of force constants to given forces (16 atoms, 441 three-phonon q-points): 4.2 min on 16 vCPUs (AMD EPYC).", "Together these used 6.0 vCPU-hours."]}}